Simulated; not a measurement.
{"formula": "InAlAs2", "space_group": "P-4m2", "property": "point defect", "of": {"defect": "Mg on Al's site"}, "method": {"name": "r²SCAN+rVV10 supercell at one k-point, searched from several starting structures in PBEsol, corrected for its size, and set against HSE06's band edges", "program": "VASP 6.6.1, with our DFT code for the band edges and the permittivity, and pydefect 0.10.1 for the correction", "known_error": "Twenty-four acceptors' levels were 0.26 eV from measured ones on average, and mostly too deep; formation energies were 0.5 eV off for Schottky and Frenkel pairs, nearly all in halides, and a like calculation of neutral oxygen vacancies was 0.8 eV off."}, "notes": ["Charges from +1 to −1 were calculated, in a supercell of 48 atoms whose images lie 11.0 Å apart. There, at one mean-value k-point, away from Γ, VASP relaxed eight defect structures with PBEsol, and then, with r²SCAN+rVV10, the best at each charge that the defect held. A relaxation stops, often at its first step in the second functional, once it is predicted to gain under 4 meV more in the first or 8 meV in the second, and that gain is counted. One that runs out of steps may have up to 50 meV left. The size correction (after Kumagai and Oba) uses a static permittivity of 12.1 to 12.3 by axis.", "Only the nearest neighbours are listed, so longer bonds may be left out.", "The remaining notes are on the crystal's structure and ground state.", "The gap in r²SCAN+rVV10 is typically 20 to 30% too narrow, by our tests."], "caution": "The crystal's structure or ground state is in some doubt; see the notes after the results.", "structure": {"cell": {"a": 4.144, "c": 5.875}, "sites": [["In", "1a", 0, 0, 0], ["Al", "1c", 0.5, 0.5, 0.5], ["As", "2g", 0, 0.5, 0.2714]], "relaxed_in": "r²SCAN+rVV10", "starting_structure": "a calculated one, made by putting other elements into a structure from the Materials Project or the Crystallography Open Database and relaxing it with the learned potential PET-OMat"}, "values": {"host_band_gap_eV": 1.53, "stable_charges": [0, -1], "transition_levels": [{"charges": "0/-1", "above_valence_band_eV": 0.04, "below_conduction_band_eV": 1.49, "kind": "shallow acceptor"}], "formation_energy_with_fermi_level_at_valence_band_top_eV": {"0": 0.95, "-1": 0.99}, "formation_energy_with_fermi_level_in_mid_gap_eV": 0.22, "growth_for_these_energies": {"favours_the_defect": "most", "chemical_potentials_from_elements_at_0_K_eV": {"Mg": -1.26, "Al": -1.15}, "in_equilibrium_with": ["the phases into which the crystal would decompose, in its place", "solid AlAs from the Materials Project", "solid Mg₃As₂ from the Materials Project", "solid MgAs₄ from the Materials Project"]}}, "ground_state": {"method": "r²SCAN+rVV10", "program": "our DFT code", "energy_above_hull_meV_per_atom": 12, "magnetic_order": "none"}, "notes_on_the_results": {"notes": ["Aligned by the mean electrostatic potential, HSE06's valence-band top lies 0.19 eV below r²SCAN+rVV10's, and its conduction-band bottom 0.11 eV above r²SCAN+rVV10's, whose gap is 1.24 eV with the supercell's settings. Unless it is said below, a deep level stays put while those edges move, so its depth changes by that edge's shift.", "The level (0/−1) is shallow: no deeper state of its hole was found by a search that began in PBEsol, and a hydrogen-like model with a calculated band mass of 0.4 free-electron masses binds it by roughly 0.036 eV.", "At a charge of −1, it has 4 As at 2.56 Å, where Al had 4 As at 2.47 Å.", "These energies put the crystal 12 meV per atom above its competing phases of other formulas, which is within the functional's error, so it is taken as level with them, which narrows the chemical potentials' range or fixes them.", "With the Fermi level less than 0.54 eV below the conduction-band bottom its energy is below zero, so it would form until it had pushed the Fermi level back.", "The remaining notes are on the crystal's structure and ground state.", "Another structure of this formula, one from Alexandria in space group I-42d, lies 12 meV per atom below the crystal."]}, "run_times": {"this_property": ["Our DFT code, r²SCAN single point, 2 runs (4 atoms): 4 s (96 k-points) and 5 s (392 k-points) on 4 vCPUs (AMD EPYC).", "Our DFT code, r²SCAN single point with band energies, 3 runs (4 atoms): from 3 s (96 k-points, bands at 14 k-points) to 5 s (96 k-points, bands at 78 k-points) on 4 vCPUs (AMD EPYC), summing to 12 s.", "Our DFT code, HSE06 single point with band energies (4 atoms, 245 k-points, bands at 4 k-points): 38 s on 16 vCPUs (AMD EPYC).", "Our DFT code, r²SCAN DFPT Γ-point phonons, permittivity and Born charges with their ground state (4 atoms, 216 k-points, 1,000-point k-mesh for the density and further k-points of its own for the field's response): 79 s on 4 vCPUs (Intel Xeon 6975P-C).", "pydefect, finite-size charge corrections, 8 runs: 2 to 4 s each on 4 vCPUs (AMD EPYC), summing to 24 s.", "Its runs, timed or not, include those on the perfect crystal, and any on an element, but not those behind its hull of competing phases."]}}